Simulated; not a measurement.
{"formula": "CoNi5", "space_group": "C2/m", "property": "plasma frequency and Fermi velocity", "method": {"name": "r²SCAN", "program": "The DFT code and BoltzTraP2 26.3.1", "known_error": "In our tests on 28 metals, its plasma frequencies missed the measured ones by 13% in the median and were mostly too high, most of all in the magnets Fe and FeSn, at 1.7 and 2.6 times the measured."}, "notes": ["BoltzTraP2 interpolated the bands from 861 irreducible k-points. The sums over the Fermi surface are at 300 K, without spin–orbit coupling. The plasma frequency is Drude's, unscreened. All electrons are taken to have one mean free path λ, which isn't calculated. Correlations that make electrons heavier are left out.", "These are the figures of the magnetic order that is given, and can change much with that order.", "The remaining notes are on the crystal's structure and ground state.", "r²SCAN puts the magnetic metals Cr, Fe and Co too low in energy beside many of their compounds, so one that has been made can seem unstable, most of all where that element is among its competing phases.", "r²SCAN can give a metal moments that are too large, or that the real one lacks, and can choose the wrong order."], "values": {"plasma_frequency_eV": 6.56, "rms_fermi_velocity_1e5_m_per_s": 4.23, "resistivity_times_mean_free_path_1e-16_ohm_m2": 6.38, "lowest_plasma_frequency_eV": 6.0, "highest_plasma_frequency_eV": 7.13, "resistivity_times_mean_free_path_along_best_axis_1e-16_ohm_m2": 5.05, "resistivity_times_mean_free_path_along_worst_axis_1e-16_ohm_m2": 8.55, "spin_polarisation_of_current_percent": 50}, "structure": {"cell": {"a": 10.784, "b": 2.454, "c": 4.908, "beta": 103.1}, "sites": [["Co", "2a", 0, 0, 0], ["Ni", "2c", 0, 0, 0.5], ["Ni", "4i", 0.3332, 0, 0.1663], ["Ni", "4i", 0.3346, 0, 0.6666]], "relaxed_in": "r²SCAN", "starting_structure": "a calculated one from the Alexandria database"}, "ground_state": {"method": "r²SCAN", "program": "dft", "energy_above_hull_meV_per_atom": 9, "magnetic_order": "ferromagnetic"}, "notes_on_the_results": {"notes": ["The plasma frequency is 7.13 eV along b, 6.50 at 6° from c and 6.00 at 6° from the normal to the bc plane, with a root mean square of 6.56.", "The resistivity times λ is 5.05 × 10⁻¹⁶ Ω m² along b, 6.43 at 10° from c and 8.55 at 10° from the normal to the bc plane, with a harmonic mean of 6.38.", "The mean plasma frequency is 5.68 eV for the majority spin and 3.28 eV for the minority spin, which add in squares. In these sums the two spins have 0.14 and 0.83 states per eV and atom, with root-mean-square velocities of 9.66 and 2.28 × 10⁵ m/s. With one relaxation time, the current's spin polarisation is 50%, in favour of the majority spin."]}, "run_times": {"this_property": ["r²SCAN single point with band energies, 4 runs (6 atoms, 1,440 k-points, spin-polarised): from 19 s (bands at 321 k-points) to 24 s (bands at 430 k-points) on 16 vCPUs (AMD EPYC), summing to 82 s.", "BoltzTraP2, band interpolation and Boltzmann transport, 2 runs (6 atoms, 16 bands): 36 s (321 irreducible k-points) and 38 s (861 irreducible k-points) on 4 vCPUs (AMD EPYC).", "Together these used 27 vCPU-minutes."]}}